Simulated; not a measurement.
{"material": "amorphous Hf₅₁La₃₇Zr₁₂ oxynitride with 46% N", "nominal_atomic_percent": {"Hf": 20.6, "La": 14.95, "N": 27.42, "O": 32.19, "Zr": 4.85}, "how_its_cells_were_made": "The learned potential PET-MAD-S 1.6 cooled 6 melts of about 100 atoms (starting temperature 4300 to 4500 K) at 94 to 99 K/ps, with its pressure corrected to DFT's, to 45% of their starting temperature, and then to 300 K in a few ps. VASP, in r²SCAN+rVV10 without spin, then relaxed each glass's atoms and volume at 0 K. Springs kept the hot anions from pairing. So fast a quench leaves more disorder than a real glass has, and the composition may really crystallise or unmix.", "cell": "Number 3 of 6. One cell's values scatter about the glass's.", "atoms_in_the_cell": {"Hf": 20, "La": 15, "N": 27, "O": 32, "Zr": 5}, "structure": {"method": "A learned potential's quench, last relaxed in r²SCAN+rVV10 by our DFT code.", "cubic_cell_side_angstrom": 11.329, "positions_angstrom": {"Hf": [[4.63, 4.64, 10.32], [8.33, 1.59, 2.48], [10.78, 8.31, 10.57], [0.11, 2.78, 2.48], [6.39, 0.11, 8.41], [0.87, 0.17, 8.9], [6.1, 5.71, 7.11], [5.41, 10.29, 1.71], [1.09, 5.13, 0.57], [4.82, 8.37, 4.1], [5.87, 1.62, 0.28], [7.51, 10.64, 4.84], [3.47, 11.29, 6.78], [3.33, 2.39, 2.03], [3.82, 2.99, 7.57], [1.8, 2.17, 5.34], [7.98, 7.12, 5.23], [2.88, 5.11, 3.97], [0.4, 3.55, 8.43], [8.46, 4.46, 4.15]], "La": [[2.28, 6.59, 9.09], [10.78, 10.86, 4.6], [8.96, 4.22, 11.0], [6.74, 7.74, 10.21], [9.1, 9.64, 7.68], [0.01, 7.27, 3.16], [6.0, 5.52, 2.09], [2.94, 7.79, 1.23], [8.92, 0.29, 10.66], [8.83, 2.36, 6.89], [1.49, 8.44, 6.48], [8.28, 8.75, 2.17], [5.5, 2.65, 4.65], [0.57, 10.95, 1.16], [9.83, 6.25, 8.15]], "N": [[0.97, 9.42, 3.22], [4.29, 2.94, 0.04], [1.55, 1.16, 3.08], [1.6, 3.06, 0.94], [0.33, 2.0, 9.71], [9.13, 7.22, 10.28], [3.79, 9.37, 5.6], [10.67, 10.34, 9.54], [6.35, 9.61, 3.47], [2.36, 1.55, 7.59], [7.98, 6.29, 3.3], [7.65, 7.03, 7.45], [6.83, 10.12, 6.72], [3.76, 9.49, 2.65], [2.18, 0.22, 10.59], [5.8, 7.13, 5.51], [3.28, 3.79, 5.82], [4.8, 7.06, 8.35], [0.04, 2.86, 6.44], [7.82, 2.39, 0.52], [4.19, 3.85, 3.02], [3.11, 5.76, 11.13], [9.79, 5.76, 5.36], [4.78, 0.93, 1.92], [1.19, 3.76, 4.01], [7.16, 4.39, 5.74], [8.03, 1.22, 8.66]], "O": [[7.24, 1.24, 4.35], [5.25, 0.49, 10.1], [8.9, 11.02, 3.2], [4.61, 10.2, 8.2], [1.56, 11.16, 5.67], [1.49, 6.49, 4.95], [4.14, 6.67, 3.18], [2.68, 3.87, 9.08], [2.18, 10.12, 8.1], [9.18, 0.11, 6.1], [5.1, 1.39, 7.17], [10.27, 1.3, 1.52], [2.21, 8.64, 10.48], [9.65, 2.75, 3.66], [8.75, 8.85, 4.68], [0.2, 7.75, 8.71], [5.33, 4.19, 8.4], [7.2, 11.17, 1.08], [0.81, 5.42, 7.44], [10.12, 9.52, 0.82], [0.33, 5.04, 10.05], [10.63, 4.43, 1.45], [6.44, 7.81, 1.22], [9.69, 3.93, 8.61], [4.7, 9.34, 0.02], [7.16, 3.47, 2.93], [1.75, 5.9, 2.39], [10.85, 9.1, 6.17], [3.65, 0.99, 4.93], [7.39, 9.94, 9.51], [6.4, 5.28, 11.02], [0.43, 7.18, 0.69]], "Zr": [[2.64, 10.7, 3.82], [0.25, 4.84, 5.59], [2.26, 2.31, 10.5], [3.5, 10.11, 9.95], [5.38, 8.6, 7.04]]}}, "density": {"method": "The volume that VASP's r²SCAN+rVV10 gave after the learned potential's quench.", "known_error": "It was 4% from the measured density (root mean square) in 45 oxide glasses and dense films.", "g_per_cm3": 7.99}, "thermal_conductivity": {"method": "Calculated by the harmonic theory of Allen and Feldman, in r²SCAN+rVV10 without spin, by our plane-wave PAW DFT code. That relaxed the cell's atoms again at its volume, to 0.003 eV/Å, and found its force constants by perturbation theory, at 500 eV and Γ. They were interpolated to 4×4×4 wavevectors, with the long-ranged forces of the Born charges. A mode's diffusivity sums its couplings to the others by the heat flux, and we gave that sum's delta function a Gaussian's standard deviation of 0.98 meV, which is four spacings of the lower half of the modes. The modes have Bose–Einstein statistics, and the structure is frozen at every temperature. Anharmonicity, the long free paths of sound waves, any electrons' heat and a film's interfaces are left out.", "known_error": "It usually reads low, and it failed its check on films. For about 55 bulk oxide glasses at room temperature, it gave a median 0.8 of the measured value, and 0.65 to 1.1 for eight in ten. About a quarter of those were measured as diffusivities, which we multiplied by our own heat capacities. For 19 oxide and nitride films the median was 0.8 too, but that range was 0.5 to 1.6, and it predicted the changes between one laboratory's films no better than assuming none. In–Zn and In–Ga–Zn oxides read 0.45 to 0.75, and no oxide of Hf or Zr could be checked. Other temperatures are nearly unchecked, and the cold values can be much lower still, as Si₃N₄'s was at 100 K.", "at_300_k_w_per_m_k": 0.77, "along_x_y_and_z_at_300_k_w_per_m_k": [0.734, 0.775, 0.799], "by_temperature_w_per_m_k": {"100 K": 0.411, "150 K": 0.547, "200 K": 0.648, "250 K": 0.719, "300 K": 0.77, "400 K": 0.831, "500 K": 0.865, "600 K": 0.885}}, "dielectric_response": {"method": "Perturbation theory in r²SCAN+rVV10 by our DFT code, on a shifted 2×2×2 mesh, with the ions' part from the harmonic modes at Γ. One soft mode can dominate that part in a cell.", "known_error": "These weren't themselves checked against measurements. In 356 oxide cells both constants were a median 2% above those of a method in VASP, whose static constant erred by about 25% against measured oxides. That one was 1.6 to 1.8 times too high for five of nine films with much La or Zr, and only 0.4 to 0.6 of the four highest measured constants, those of Nb₂O₅, SrTa₂O₆, LaLuO₃ and a bismuth borate.", "electronic_dielectric_constant": 5.9, "static_dielectric_constant": 29.0, "mean_born_charges_e": {"Hf": 4.64, "La": 4.23, "N": -3.35, "O": -2.8, "Zr": 4.74}}, "run_times": ["r²SCAN+rVV10 relaxation, perturbation theory with a field and Allen–Feldman sums in our DFT code (99 atoms): 946 s on 16 vCPUs (AMD EPYC)."]}